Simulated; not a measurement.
{"formula": "Ca3BiN", "space_group": "Pm-3m", "property": "lattice thermal conductivity", "of": {"temperature_K": 300}, "method": {"name": "the phonons' Boltzmann equation with three-phonon, four-phonon and isotope scattering, and wave-like tunnelling between branches, on forces from r²SCAN", "program": "The DFT code, phono3py 4.13 and FourPhonon 1.3, with our own scripts for the force constants", "known_error": "In our test of r²SCAN near 300 K on 44 crystals that are bonded in three dimensions, it lay typically 13% above single crystals' measured values and 50% above polycrystals', and one in ten was off by a factor of 2."}, "notes": ["The conductivity is a mean over directions, for the perfect lattice as it is at 0 K, whether or not that survives to this temperature.", "The force constants were fitted to the forces in 74 randomly displaced supercells, with Born charges found by perturbation theory with r²SCAN.", "The strongest bonds set the cubic forces' share, which says little of a loosely held atom.", "The carriers' medians are weighted by the heat that each mode carries, and that of the free path needn't be the product of the other two. These medians follow whichever modes still carry the heat, so more scattering can raise them.", "Branches are counted from the lowest at each wavevector.", "The phonons' mesh has 2,197 wavevectors, and a listed mode's share of the heat is that of all its equivalent wavevectors together. The modes nearest Γ also stand for the longer waves that the mesh misses, so their shares, and those of the lowest frequencies, depend on the mesh.", "Tunnelling between branches is in the conductivity, and is left out of the shares of the heat and of the medians.", "The grains' walls are taken to scatter every phonon.", "Wavevectors q are in the reciprocal axes of the conventional cell.", "The vibrations are calculated without spin–orbit coupling, which can shift them with such heavy atoms.", "The remaining notes are on the crystal's structure and ground state.", "The ground state's two gaps alone don't show whether spin–orbit coupling has inverted the bands.", "Without spin–orbit coupling, the gap in r²SCAN of a compound of Pb, Bi or Po can be far wider than the real one, as it is in PbTe and Bi₂Te₃.", "With spin–orbit coupling a gap in r²SCAN is usually too narrow, unless the bands are inverted, so it needn't be nearer the real one than the gap without."], "values": {"conductivity_W_per_m_K": 5.1, "isotopically_pure_conductivity_W_per_m_K": 5.2, "conductivity_in_100_nm_grains_W_per_m_K": 3.8, "frequency_below_which_heat_is_carried_in_100_nm_grains_cm-1": {"50%": 118, "90%": 306}, "percent_of_heat_by_the_lowest_three_branches_in_100_nm_grains": 37, "lattice_thermal_diffusivity_mm2_per_s": 3.1, "isochoric_heat_capacity_MJ_per_m3_K": 1.63, "heat_carriers": {"median_free_path_nm": 9.2, "median_speed_km_per_s": 2.6, "median_lifetime_ps": 7.9, "percent_of_heat_capacity_that_carries_half_the_heat": 4.6}, "frequency_below_which_heat_is_carried_cm-1": {"50%": 67, "90%": 257}, "percent_of_heat_by_frequency_cm-1": {"0 to 50": 37, "50 to 100": 17, "100 to 150": 18, "150 to 200": 10, "200 to 250": 8, "250 to 300": 3, "300 to 350": 3, "over 350": 4}, "percent_of_heat_by_branch": {"1": 15, "2": 20, "3": 18, "4": 5, "5": 6, "6": 8, "7 to 15": 28}, "modes_that_carry_the_most_heat": [{"branch": 3, "at": "q = (1/13, 1/13, 0)", "equivalent_wavevectors": 12, "frequency_cm-1": 36, "speed_km_per_s": 4.3, "lifetime_ps": 42, "percent_of_heat": 4.9}, {"branch": 3, "at": "q = (1/13, 0, 0)", "equivalent_wavevectors": 6, "frequency_cm-1": 25, "speed_km_per_s": 4.6, "lifetime_ps": 52, "percent_of_heat": 4.0}, {"branch": 1, "at": "q = (1/13, 0, 0)", "equivalent_wavevectors": 6, "frequency_cm-1": 17, "speed_km_per_s": 3.1, "lifetime_ps": 110, "percent_of_heat": 4.0}, {"branch": 2, "at": "q = (1/13, 0, 0)", "equivalent_wavevectors": 6, "frequency_cm-1": 17, "speed_km_per_s": 3.1, "lifetime_ps": 110, "percent_of_heat": 4.0}, {"branch": 2, "at": "q = (1/13, 1/13, 0)", "equivalent_wavevectors": 12, "frequency_cm-1": 24, "speed_km_per_s": 3.0, "lifetime_ps": 65, "percent_of_heat": 3.7}, {"branch": 3, "at": "q = (2/13, 1/13, 0)", "equivalent_wavevectors": 24, "frequency_cm-1": 52, "speed_km_per_s": 3.2, "lifetime_ps": 19, "percent_of_heat": 2.0}, {"branch": 2, "at": "q = (2/13, 1/13, 0)", "equivalent_wavevectors": 24, "frequency_cm-1": 36, "speed_km_per_s": 2.6, "lifetime_ps": 29, "percent_of_heat": 2.0}, {"branch": 3, "at": "q = (1/13, 1/13, 1/13)", "equivalent_wavevectors": 8, "frequency_cm-1": 43, "speed_km_per_s": 3.9, "lifetime_ps": 30, "percent_of_heat": 1.7}], "heat_capacity_weighted_anharmonic_linewidth_percent_of_frequency": 2.1, "cubic_forces_at_classical_thermal_displacements_percent_of_harmonic": 14, "four_phonon_percent_of_heat_carrying_phonons_scattering": 8, "tunnelling_percent_of_conductivity": 5}, "structure": {"cell": {"a": 4.885}, "sites": [["Ca", "3c", 0, 0.5, 0.5], ["Bi", "1a", 0, 0, 0], ["N", "1b", 0.5, 0.5, 0.5]], "relaxed_in": "r²SCAN", "starting_structure": "a measured one from the Crystallography Open Database"}, "ground_state": {"method": "r²SCAN", "program": "dft", "energy_above_hull_meV_per_atom": 0, "magnetic_order": "none"}, "notes_on_the_results": {"notes": ["The conductivity would be 9% higher without four-phonon scattering, and 2% lower in the relaxation-time approximation.", "Our own correction for the longest sound waves, which phono3py's mesh samples poorly, gives 9% of the conductivity.", "Tunnelling isn't calculated again for the mean values without four-phonon scattering, with one isotope of each element and in grains, but is held at 0.27 W/(m K).", "By the fitted force constants, the lowest optical mode at Γ is 101 cm⁻¹, with 58% of its kinetic energy on Ca and 39% on Bi; and the lowest mode of the waves that double the cell, at X, is 65 cm⁻¹, moving the atoms mostly across the wavevector, with 99% of its kinetic energy on Bi.", "A separate calculation of its harmonic spectrum, by frozen waves, found no imaginary mode at its own wavevectors."]}, "run_times": {"this_property": ["Drawing of randomly displaced supercells: 1 s on 4 vCPUs (Intel Xeon).", "r²SCAN single point, 68 runs: from 9 s (20 atoms, 2×2×2 k-mesh) to 32 s (30 atoms, 12 k-points) on 4 vCPUs (AMD EPYC), summing to 24 min.", "r²SCAN single point, 10 runs (30 atoms): from 12 s (16 k-points) to 28 s (3×3×3 k-mesh) on 16 vCPUs (AMD EPYC), summing to 2.9 min.", "r²SCAN DFPT permittivity and Born charges with their ground state (5 atoms, 500 k-points, 2,916-point k-mesh for the density and further k-points of its own for the field's response): 71 s on 4 vCPUs (AMD EPYC).", "phono3py and FourPhonon, phonon Boltzmann transport with three-phonon scattering and randomly sampled four-phonon processes, after a fit of force constants to given forces (5 atoms, 2,197 three-phonon q-points): 66 s on 16 vCPUs (Intel Xeon).", "Together these used 2.7 vCPU-hours."]}}